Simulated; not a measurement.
{"formula": "Ba2Cu4Te4O11Cl4", "space_group": "P-1", "property": "band gap", "method": {"name": "HSE06, without phonons or spin–orbit coupling, but for the values that name the coupling", "program": "dft", "known_error": "In our tests on nine magnetic oxides of copper, HSE06's gap was always wider than the measured one, by 1.4 eV on average."}, "notes": ["That is with the moments along c, and is only an estimate, since a magnet's band edges may be other states in the two methods.", "The remaining notes are on the crystal's structure and ground state.", "r²SCAN can choose the wrong magnetic order, or give one to a crystal that really has none."], "caution": "The crystal's structure or ground state is in some doubt; see the notes after the results.", "structure": {"cell": {"a": 9.259, "b": 9.263, "c": 12.199, "alpha": 110.76, "beta": 98.45, "gamma": 108.36}, "sites": [["Ba", "2i", 0.0189, 0.2798, 0.0505], ["Ba", "2i", 0.4784, 0.2158, 0.9418], ["Cu", "2i", 0.187, 0.4013, 0.8309], ["Cu", "2i", 0.2266, 0.0975, 0.5147], ["Cu", "2i", 0.2968, 0.4121, 0.4633], ["Cu", "2i", 0.3152, 0.1008, 0.1707], ["Te", "2i", 0.0251, 0.9749, 0.7414], ["Te", "2i", 0.22, 0.7794, 0.2604], ["Te", "2i", 0.2704, 0.745, 0.7609], ["Te", "2i", 0.4507, 0.5246, 0.2375], ["Cl", "2i", 0.1258, 0.4609, 0.3457], ["Cl", "2i", 0.1581, 0.3186, 0.5878], ["Cl", "2i", 0.3698, 0.0424, 0.6429], ["Cl", "2i", 0.4742, 0.298, 0.4125], ["O", "2i", 0.0221, 0.6187, 0.1479], ["O", "2i", 0.0893, 0.0556, 0.1474], ["O", "2i", 0.1262, 0.9476, 0.336], ["O", "2i", 0.1648, 0.1965, 0.8505], ["O", "2i", 0.1938, 0.9077, 0.8462], ["O", "2i", 0.2285, 0.6355, 0.8633], ["O", "2i", 0.2787, 0.873, 0.1516], ["O", "2i", 0.3091, 0.5884, 0.154], ["O", "2i", 0.3308, 0.295, 0.1355], ["O", "2i", 0.4152, 0.4523, 0.8624], ["O", "2i", 0.48, 0.8851, 0.8606]], "relaxed_in": "r²SCAN", "starting_structure": "a calculated one from the Materials Project"}, "values": {"band_gap_eV": 2.5, "gap_type": "direct", "valence_top_at": "Γ", "conduction_bottom_at": "Γ", "least_direct_gap_eV": 2.5, "band_gap_with_spin_orbit_eV": 2.45, "sizes_of_the_largest_moments_within_atomic_spheres_μB": {"Cu": 0.76}}, "ground_state": {"method": "r²SCAN", "program": "dft", "energy_above_hull_meV_per_atom": 0, "band_gap_eV": 0.34, "band_gap_with_spin_orbit_eV": 0.28, "magnetic_order": "antiferromagnetic"}, "notes_on_the_results": {"notes": ["The gap with spin–orbit coupling is HSE06's, less the 0.05 eV that the coupling takes from the gap in r²SCAN on this structure.", "The coupling changes the ground state's gap by at most a third, and on average narrows its direct gaps by under a third of the least one, so the bands are taken not to be inverted by it.", "The remaining notes are on the crystal's structure and ground state.", "The ground state's band edges weren't searched for again with spin–orbit coupling, so its gap with that may be too wide."]}, "run_times": {"this_property": ["HSE06 single point (50 atoms, 8 k-points, spin-polarised): 78 s on 32 vCPUs (AMD EPYC)."]}}